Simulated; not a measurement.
{"step": "Al(Me-amd)* → Al* + Me-amd*", "abbreviations": {"Me-amd": "N,N'-dimethylacetamidinate, C4H9N2"}, "face": "Al₃Sc(111)", "about": "Part of a network of reactions for the thermal atomic layer deposition of Al3Sc on itself. The slab was cut from the crystal at rev-vdW-DF2's lattice (a = 4.094 Å), and is 7.3 Å thick, with its lowest 50% of atoms held and Al and Sc outermost. In rev-vdW-DF2 it had the lowest surface energy of 9 endings of 5 low-index faces that aren't polar, each in its smallest cell, at chemical potentials midway between those of the film's equilibria with its two neighbouring solids. In rev-vdW-DF2's tests of this slab with Cl, CO and an adatom, a finer k-mesh than the energies' moved an energy of adsorption by up to 0.03 eV (2.3%), a wider cell (where the site was the same) by 0.04 eV (2.8%), and more held layers by 0.11 eV (7.6%), where the percentages are of those energies' mean size.", "method": "Plane-wave PAW DFT in our DFT code. rev-vdW-DF2 made the structures and vibrations, from starts that learned potentials proposed, and r²SCAN+rVV10, optB88-vdW and RPBE are single points on those structures. optB88-vdW is close kin to rev-vdW-DF2, so their agreement shows little, and RPBE has no dispersion, so it binds large fragments too weakly. A star marks what is adsorbed. Each fragment is alone in its cell on a clean face, where a film that grows is crowded and rough. Energies are electronic, with no zero-point energy unless they say so. The slab is Al48Sc16, with its lowest 32 atoms held, in a cell of 1.16 nm² by 27.5 Å, with a dipole correction. Its k-mesh is 2×2 shifted for structures and 3×3 shifted for energies, which are extrapolated from a Gaussian smearing of 0.2 eV. Each energy had a search for lower electronic states. rev-vdW-DF2's also tested for a magnet, and the other methods have spin only where it found one. Wavenumbers are with the slab held still, so by the reduced mass the stretch of a bond to one of its atoms is too low, by up to about half where that atom is much the lighter. Reactants and products are each at their lowest found, and apart, from runs that aren't among those timed here. Atoms count as bonded within 1.22 times the sum of their covalent radii plus 0.1 Å, and hollows of different stacking aren't told apart.", "search": "The learned potential PET-MAD began 32 scans, and refined the lowest, which it also tried at 24 other places. Another learned potential climbed from 32 copies of the lowest tops. DFT tried 3 of the lowest paths, and a lower one may exist. Moves between sites and conformers are taken to be faster than the step. One calculator jumped between all these structures, which is the likely cause of any warning on its trajectory's energy.", "known_errors": ["Against 15 barriers of small molecules on Ru, Rh, Ir and NiAl, derived from measurements (three are those of functionals that match molecular beams, one of them RPBE), the mean absolute error was 0.41 eV (46% of the mean size) in rev-vdW-DF2, 0.50 (55%) in r²SCAN+rVV10, 0.35 (39%) in optB88-vdW and 0.16 (18%) in RPBE. On average rev-vdW-DF2 put the 7 from the gas 0.56 eV (77%) too low, the 5 splittings on the surface 0.29 eV (31%) too low and the 3 recombinations 0.28 eV (22%) too high. In rev-vdW-DF2, 29 differences between them of over 0.2 eV (0.87 on average) were 58% off, and 86% had the right sign. So rev-vdW-DF2 missed our pass mark (0.2 eV and 25%, with differences under 50% off and 85% right in sign). RPBE met it. Trends between faces are barely tested. No measured case had a halogen, a precursor or a large ligand, or was on Mo or a silicide.", "In all 26 whole reactions that were checked against tabulated enthalpies (of metal halides, carbonyls and RuO₄), all four methods put the way from the gaseous precursor to the film too far uphill, by a mean 1.6 to 1.9 eV a molecule (47% to 57% of the mean size). Their spread doesn't show this error, and how it's shared among the steps is unknown.", "A random 162 steps were searched again on PET-MAD alone, about three times as hard and from another seed. In rev-vdW-DF2 its top was over 0.1 eV lower (about 14% of a typical barrier) in 24, and that much higher in 11. Only 10 of the lower ones were converged saddles that lead to the products, and those were at most 0.5 eV lower.", "As a test of the program alone, VASP made r²SCAN+rVV10 single points on the same structures for 1099 steps of smaller fragments without spin. Its barriers differed from our DFT code's by a mean 0.004 eV (0.6% of their mean size), and by at most 0.03."], "outcome": "The top is a saddle that was converged on DFT's forces, with a negative curvature along its mode. DFT relaxations from its two sides gave the structures before and after it. Those could stop at 0.05 eV/Å, so either may be a shelf and no true minimum.", "top_above_the_reactants_eV": {"rev-vdW-DF2": 0.44, "r²SCAN+rVV10": 0.72, "optB88-vdW": 0.45, "RPBE": 0.81, "range": "0.37 eV, 61% of their mean size (0.28 eV without RPBE)"}, "reaction_energy_eV": {"rev-vdW-DF2": -0.13, "r²SCAN+rVV10": -0.04, "optB88-vdW": -0.12, "RPBE": 0.6, "range": "0.73 eV, 328% of their mean size (0.09 eV without RPBE)", "signs": "differ, but only by RPBE's"}, "rates": {"about": "By transition-state theory, at kT/h over the highest in free energy of the top and the two sides, with no tunnelling, diffusion or count of equivalent paths. Where two fragments meet, a constant is per site, and is to be multiplied by both coverages. The adsorbate's atoms vibrate harmonically on a rigid slab, with imaginary modes and those under 50 cm⁻¹ raised to that, which understates the entropy of what is loosely bound.", "°C": [200, 300, 400], "forward": {"rev-vdW-DF2_zero_point_change_to_the_top_eV": -0.03, "rev-vdW-DF2_prefactor_over_the_top_at_300_°C_per_s": "2.8e+12", "log10_rate_constant_per_s": {"rev-vdW-DF2": [8.1, 8.9, 9.4], "r²SCAN+rVV10": [5.1, 6.4, 7.4], "optB88-vdW": [8.0, 8.8, 9.4], "RPBE": [4.2, 5.6, 6.7], "range": [3.9, 3.3, 2.7], "range_without_RPBE": [3.0, 2.5, 2.0]}}, "backward": {"rev-vdW-DF2_zero_point_change_to_the_top_eV": 0.04, "rev-vdW-DF2_prefactor_over_the_top_at_300_°C_per_s": "2.0e+13", "log10_rate_constant_per_s": {"rev-vdW-DF2": [6.9, 8.0, 8.8], "r²SCAN+rVV10": [4.8, 6.3, 7.4], "optB88-vdW": [6.8, 7.9, 8.7], "RPBE": [10.7, 11.1, 11.5], "range": [5.9, 4.8, 4.1], "range_without_RPBE": [2.1, 1.7, 1.4]}}}, "in_rev-vdW-DF2": {"apart": {"Al(Me-amd)*": "Al to 3 Al and 1 Sc; N to 1 Sc", "Al*": "Al to 3 Al", "Me-amd*": "N to 1 Al and 1 Sc (×2); C to 1 Al and 1 Sc"}, "along_the_path": {"before": {"eV_against_the_top_on_the_structures_mesh": -0.01, "parting_Al1–N12_Å": 2.13, "bonded": "Al to 2 Al and 1 Sc; N to 1 Al; N to 1 Sc"}, "top": {"eV_against_the_top_on_the_structures_mesh": 0.0, "parting_Al1–N12_Å": 2.35, "bonded": "Al to 3 Al and 1 Sc; N to 1 Al; N to 1 Sc"}, "after": {"eV_against_the_top_on_the_structures_mesh": -0.34, "parting_Al1–N12_Å": 3.76, "bonded": "Al to 3 Al; N to 1 Al; N to 1 Sc"}}, "at_the_top": {"bonds_to_the_slab_Å": {"Al1–Al(s)": [2.59, 2.65, 3.16], "Al1–Sc(s)": [3.11], "N6–Al(s)": [1.99], "N12–Sc(s)": [2.32]}, "own_bonds_Å": {"C2–N6": 1.47, "N6–C7": 1.33, "C7–C8": 1.51, "Al1–N12": 2.35, "C7–N12": 1.36, "N12–C13": 1.48}, "bader_charge_e": -0.65, "bader_charges_e": {"Al1": 0.29, "C2": 0.32, "N6": -1.35, "C7": 0.99, "C8": 0.01, "N12": -1.29, "C13": 0.28}, "work_function_eV": {"clean": 4.43, "with_it": 3.44}, "d_band_centre_of_the_bonded_atoms_when_clean_eV": 1.95, "largest_move_of_a_slab_atom_Å": 0.31, "wavenumbers_cm-1": "66i 52 75 100 105 125 174 182 209 213 226 230 250 305 355 434 512 541 600 802 939 1000 1015 1072 1083 1092 1113 1128 1330 1355 1367 1396 1411 1425 1427 1435 1444 1461 1498 2892 2898 2943 2948 2961 2981 2985 3010 3078", "structure_Å": "Al1 0.00 0.00 1.90; C2 -4.09 2.00 2.96; H3 -5.15 1.77 3.19; H4 -3.56 2.25 3.89; H5 -4.08 2.92 2.34; N6 -3.43 0.93 2.21; C7 -2.94 -0.11 2.88; C8 -3.30 -0.33 4.32; H9 -4.11 0.32 4.65; H10 -2.43 -0.16 4.97; H11 -3.62 -1.37 4.47; N12 -2.10 -0.98 2.26; C13 -1.77 -2.21 3.01; H14 -1.01 -2.77 2.46; H15 -1.36 -2.00 4.02; H16 -2.65 -2.87 3.12; Sc(s) -2.02 -1.38 -0.03; Al(s) 0.87 -1.54 -0.08; Al(s) -0.74 1.24 -0.26; Al(s) 2.30 1.12 0.03; Al(s) -3.51 1.16 0.23"}}, "run_times": ["a search for a fragment's poses with the learned potential PET-MAD (80 atoms): 1,024 s on 16 vCPUs (AMD EPYC).", "a search for a step's saddles with the learned potential PET-MAD (80 atoms): 1,351 s on 16 vCPUs (AMD EPYC).", "rev-vdW-DF2 search for a saddle and its ends in our DFT code, with the learned potential PET-MAD choosing the steps, 2 runs (80 atoms): 361 to 716 s each on 16 vCPUs (AMD EPYC).", "rev-vdW-DF2 relaxation of a slab in our DFT code (64 atoms): 17 s on 16 vCPUs (AMD EPYC).", "rev-vdW-DF2 single point on a slab in our DFT code, with a search for lower electronic states, 3 runs (64 to 80 atoms): 16 to 258 s each on 16 vCPUs (AMD EPYC).", "r²SCAN+rVV10 single point on a slab in our DFT code, with a search for lower electronic states, 2 runs (64 to 80 atoms): 87 to 142 s each on 16 vCPUs (AMD EPYC).", "optB88-vdW single point on a slab in our DFT code, with a search for lower electronic states, 2 runs (64 to 80 atoms): 23 to 42 s each on 16 vCPUs (AMD EPYC, Intel Xeon).", "RPBE single point on a slab in our DFT code, with a search for lower electronic states, 2 runs (64 to 80 atoms): 19 to 31 s each on 16 vCPUs (AMD EPYC).", "searches for saddles and their ends with a learned potential, and not DFT (80 atoms): 8 s on one shared H100.", "rev-vdW-DF2 force constants of an adsorbate by finite differences in our DFT code, 3 runs (80 atoms): 387 to 460 s each on 16 vCPUs (AMD EPYC)."]}